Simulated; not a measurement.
{"formula": "KCuO2", "space_group": "Cmcm", "property": "large polarons", "method": {"name": "r²SCAN, by Fröhlich's model and Feynman's solution of it, from the band masses, the Born charges and the vibrations at Γ", "program": "dft", "known_error": "In our tests on six simple semiconductors and halides, the electrons' coupling lay within 20% of the value that follows from measurements in five (listed by Devreese, arXiv:cond-mat/0004497) and was half of it in CuCl (whose measured phonon we took from memory), and holes, edges of d or f bands and compounds of Pb, Bi or Po weren't tested."}, "notes": ["Masses are in electron masses, at the polar phonons' energy from each band edge, and α is the Fröhlich coupling. The model leaves out short-range forces, which can trap a carrier whatever its α.", "Here k is in the reciprocal vectors of the cell that is given.", "The remaining notes are on the crystal's structure and ground state.", "In our tests on oxides and fluorides of Cu or Ag that is beyond divalent, the gap in r²SCAN was typically 45 to 65% narrower than HSE06's, which may itself be too wide."], "caution": "Some of these results are doubtful; see the notes after them.", "values": {"electron_frohlich_coupling": 3.56, "electron_polaron_binding_meV": 138, "electron_polaron_mass_m_e": 4.1, "hole_frohlich_coupling": 5.3, "hole_polaron_binding_meV": 208, "hole_polaron_mass_m_e": null, "mean_longitudinal_polar_phonon_meV": 38}, "structure": {"cell": {"a": 4.419, "b": 11.592, "c": 5.393}, "sites": [["K", "4c", 0, 0.1981, 0.25], ["Cu", "4c", 0, 0.4977, 0.25], ["O", "8f", 0, 0.3949, -0.0044]], "relaxed_in": "r²SCAN", "starting_structure": "a measured one from the Crystallography Open Database"}, "ground_state": {"method": "r²SCAN", "program": "dft", "energy_above_hull_meV_per_atom": 0, "magnetic_order": "none"}, "notes_on_the_results": {"notes": ["ε∞ is 3.68 and ε₀ is 6.06, and 1/ε∞ − 1/ε₀, as a mean over directions, is 0.116. The longitudinal polar modes that screen most lie between 19 and 89 meV. One mean stands for them only roughly.", "Electrons, at a point near k = (0, 1, 0.48): the conductivity mass is 1.6, and α uses ⟨√m⟩² = 2.0, over 2 bands. Summed over the polar modes, α is 3.56, and with a mean phonon of 37 meV the length √(ħ/2mω) is 7.2 Å. The polaron is bound by 138 meV, and its mass is 4.1. With the band's anisotropy, the coupling is taken to add to the polaron's mass as α = 3.97 would in a round band. The bands' mixing, which is left out, would make the polaron heavier. By direction and band, the masses run from about 0.40 to 5.8 or more, so one mass stands for them only roughly.", "Holes, at Γ: the conductivity mass is 2.7, and α uses ⟨√m⟩² = 4.1. Summed over the polar modes, α is 5.30, and with a mean phonon of 36 meV the length √(ħ/2mω) is 5.1 Å. The polaron is bound by 208 meV, and its mass is 20. With the band's anisotropy, the coupling is taken to add to the polaron's mass as α = 6.17 would in a round band. By direction and band, the masses run from about 1.3 to 26 or more, so one mass stands for them only roughly. The polaron's mass counts as no value, since at so strong a coupling it rises steeply with any error in α, and the carrier may trap itself.", "With so narrow a calculated gap, ε∞ and a light band's mass can be far off, and the polarons' values with them.", "The remaining notes are on the crystal's structure and ground state.", "Learned potentials relaxed some other structures of this formula and put them higher, and DFT didn't calculate them, so one may still be lower."]}, "run_times": {"this_property": ["r²SCAN DFPT Γ-point phonons, permittivity and Born charges with their ground state (8 atoms, 120 k-points, further k-points of its own for the field's response): 23 s on 16 vCPUs (AMD EPYC).", "r²SCAN single point with band energies, 5 runs (8 atoms, 72 k-points): from 7 s (bands at 1 k-point) to 11 s (bands at 106 k-points) on 4 vCPUs (AMD EPYC), summing to 41 s.", "Together these used 8.9 vCPU-minutes."]}}